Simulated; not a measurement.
{"formula": "LaY2Co6", "space_group": "P6/mmm", "property": "orbital make-up of the electronic states", "method": {"name": "r²SCAN, with Löwdin's projections of the states", "program": "our DFT code", "known_error": "In our tests on 61 crystals, our DFT code and VASP agreed within 0.05 eV on a centre and 1 point on a share nine times in ten, but another choice of orbitals often changes a share by 10 to 60% of itself, and typically moves a centre by 0.1 eV, or by 0.3 for an early metal's d and 0.7 for a metal's p."}, "notes": ["Our DFT code projects the states on free atoms' orbitals, made orthogonal by Löwdin's method, and our own script averages over energy, so counts and shares are approximate.", "A shell's centre is the mean energy of the middle 80% of its filled states, over all its element's atoms, and its marks are the means around their 10% and 90% points. Its count includes its share of the bonds, so a formally empty shell has one too.", "Energies are from the Fermi level, and states are counted down to −12 eV, or −17 for La 5d and Y 4d. A shell may have gaps between its marks, so its centre is a mean and needn't be a level. Weight in a distant band can pull a mark far out, and the centre too.", "Densities of states are of both spins, and are converged to about 5%, except beside narrow peaks and in dips. Those at the Fermi level are averaged over about 0.1 eV, so beside a steep edge they take in its tail.", "The rest of the states lies in shells that aren't named, such as most elements' outer s, or in no orbital, as between the atoms. Most metals' empty p shells aren't projected on, so their neighbours' counts and shares take in part of that weight.", "The d shells of La and Y are wide enough to take in part of the neighbours' states, so their weight in the filled states and at the Fermi level can be too high.", "The f shell of La is empty in the free atom, so its count is mixed in from other states, and its weight in the filled states and at the Fermi level depends much on the projection.", "The remaining notes are on the crystal's structure and ground state.", "r²SCAN puts the magnetic metals Cr, Fe and Co too low in energy beside many of their compounds, so one that has been made can seem unstable, most of all where that element is among its competing phases.", "r²SCAN can give a metal moments that are too large, or that the real one lacks, and can choose the wrong order."], "values": {"filled_shells": {"La 5d": {"electrons_per_atom": 2.5, "centre_eV": -2.34, "lower_mark_eV": -4.3, "upper_mark_eV": -0.8}, "La 4f": {"electrons_per_atom": 0.2, "centre_eV": -1.71, "lower_mark_eV": -3.4, "upper_mark_eV": -0.6}, "Y 4d": {"electrons_per_atom": 2.1, "centre_eV": -2.24, "lower_mark_eV": -4.2, "upper_mark_eV": -0.8}, "Co 3d": {"electrons_per_atom": 7.8, "centre_eV": -2.36, "lower_mark_eV": -3.8, "upper_mark_eV": -1.0}}, "states_at_the_fermi_level_per_eV_per_atom": 0.26, "mean_states_per_eV_per_atom_in_ranges_from_the_fermi_level": {"−1.5 to 0 eV": 1.02, "−0.3 to 0 eV": 0.3, "0 to 0.3 eV": 0.33, "0 to 1.5 eV": 0.95}, "shares_at_the_fermi_level_percent": {"Co 3d": 58, "Y 4d": 14, "La 5d": 9, "La 4f": 1, "the rest": 18}, "states_at_the_fermi_level_per_eV_per_atom_of_its_element": {"La 5d": 0.2, "La 4f": 0.031, "Y 4d": 0.16, "Co 3d": 0.22}}, "structure": {"cell": {"a": 6.781, "c": 4.138}, "sites": [["La", "1a", 0, 0, 0], ["Y", "2c", "1/3", "2/3", 0], ["Co", "6k", 0.336, 0, 0.5]], "relaxed_in": "r²SCAN", "starting_structure": "a calculated one from the Alexandria database"}, "ground_state": {"method": "r²SCAN", "program": "our DFT code", "energy_above_hull_meV_per_atom": 65, "magnetic_order": "antiferromagnetic"}, "notes_on_the_results": {"notes": ["Within 1.5 eV of the Fermi level the density of states, per eV and atom and averaged over about 0.1 eV, is highest (2.79) at the lower end of that range. Within 1.5 eV of the Fermi level it is lowest (0.24) at +0.05 eV."]}, "run_times": {"this_property": ["Our DFT code, r²SCAN single point with density of states (18 atoms, 180 k-points, 968-point k-mesh for the density of states, spin-polarised): 51 s on 16 vCPUs (AMD EPYC)."]}}